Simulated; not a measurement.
{"formula": "HgF2", "space_group": "Fm-3m", "property": "Seebeck coefficient against doping and temperature", "of": {"carriers": "holes"}, "method": {"name": "Boltzmann equation at a constant relaxation time, on HSE06's bands with spin–orbit coupling, as our own script fitted them to its levels and r²SCAN's", "program": "The DFT code and BoltzTraP2 26.3.1", "known_error": "In our only tests with gaps over 1 eV in r²SCAN, on three oxides and TiCoSb, whose gaps reach 2.2 eV, it fell short of all 14 measured coefficients, typically by a third."}, "notes": ["BoltzTraP2 interpolated the bands from 61 k-points that symmetry leaves distinct, and misses further points near the edges by about 1 meV.", "Each mass is that of one parabolic band with as many holes and the same conductivity or Seebeck coefficient.", "While one sign of carrier conducts, the coefficient depends on how the relaxation time changes with energy, and not on its length. The second set of values has scattering in proportion to the density of states, which in doped crystals missed measurements by more, nearly always falling short, and sometimes had the wrong sign.", "Doping only moves the Fermi level in the static crystal's bands, which is crude at 10²¹ per cm³. Phonon drag and polarons are left out, and whether the crystal can be so doped or so heated isn't calculated.", "The remaining notes are on the crystal's structure and ground state.", "The gap of a halide in r²SCAN is typically 25 to 35% too narrow, by our tests.", "With spin–orbit coupling a gap in r²SCAN is usually too narrow, so it needn't be nearer the real one than the gap without."], "caution": "Some of these results are doubtful; see the notes after them.", "structure": {"cell": {"a": 5.547}, "sites": [["Hg", "4a", 0, 0, 0], ["F", "8c", 0.25, 0.25, 0.25]], "relaxed_in": "r²SCAN", "starting_structure": "a measured one from the Crystallography Open Database"}, "values": {"net_doping_per_cm3": [1e+18, 1e+19, 1e+20, 1e+21], "seebeck_coefficient_microvolt_per_K": {"300 K": [613, 416, 229, 124], "600 K": [769, 572, 378, 209], "900 K": [839, 641, 444, 254]}, "seebeck_coefficient_with_scattering_by_density_of_states_microvolt_per_K": {"300 K": [541, 344, 157, 13], "600 K": [651, 453, 258, 87], "900 K": [730, 532, 335, 150]}, "conductivity_over_relaxation_time_1e18_per_ohm_m_s": {"300 K": [0.011, 0.11, 1.0, 8.2], "600 K": [0.0079, 0.079, 0.77, 6.9], "900 K": [0.0057, 0.057, 0.57, 5.3]}, "fermi_level_below_the_valence_band_top_eV": {"300 K": [-0.12, -0.06, 0.01, 0.11], "600 K": [-0.31, -0.19, -0.07, 0.06], "900 K": [-0.55, -0.37, -0.19, -0.01]}, "conductivity_mass_in_electron_masses": {"300 K": [2.7, 2.7, 2.8, 3.4], "600 K": [3.6, 3.6, 3.6, 4.1], "900 K": [4.9, 4.9, 5.0, 5.3]}, "seebeck_mass_in_electron_masses": {"300 K": [2.5, 2.5, 2.6, 4.7], "600 K": [4.2, 4.3, 4.4, 5.2], "900 K": [4.8, 4.9, 4.9, 5.0]}, "highest_power_factor_over_relaxation_time_1e10_W_per_m_K2_s": {"300 K": 13, "600 K": 30, "900 K": 34}, "doping_at_that_power_factor_per_cm3": {"300 K": 1e+21, "600 K": 1e+21, "900 K": 1e+21}, "seebeck_coefficient_at_that_power_factor_microvolt_per_K": {"300 K": 124, "600 K": 209, "900 K": 254}, "gap_of_these_bands_eV": 2.48}, "ground_state": {"method": "r²SCAN", "program": "dft", "energy_above_hull_meV_per_atom": 0, "magnetic_order": "none"}, "notes_on_the_results": {"notes": ["The bands are r²SCAN's, corrected by a fit to HSE06's own levels at 64 k-points. Near the edges the fit misses a point that is left out of it by about 1 meV, on average.", "The bands have a gap of 2.48 eV, against a gap of 1.07 eV in r²SCAN with spin–orbit coupling.", "Within 0.3 eV of their top, the valence bands have maxima at Γ (one valley) and at L (4 valleys, 0.15 eV lower). Valleys with a barrier of under 15 meV between them count as one.", "The highest power factor is sought among the dopings of 10¹⁷ to 10²¹ per cm³ that give the coefficient the carriers' own sign, and leave the Fermi level within 0.5 eV of the gap. At 300, 600 and 900 K it is still rising at one of those limits."]}, "run_times": {"this_property": ["r²SCAN+SOC single point with band energies, 4 runs (3 atoms, 6×6×6 k-mesh): from 5 s (bands at 8 k-points) to 8 s (bands at 45 k-points) on 4 vCPUs, summing to 27 s.", "Gaussian-process model of a hybrid's correction to the bands, 3 runs: 1 to 2 s each on 4 vCPUs (AMD EPYC), summing to 5 s.", "HSE06+SOC single point with band energies, 2 runs (3 atoms, 6×6×6 k-mesh, light settings): 17 s (bands at 20 k-points) and 20 s (bands at 28 k-points) on 16 vCPUs (AMD EPYC).", "BoltzTraP2, band interpolation and Boltzmann transport (3 atoms, 4 bands, 61 irreducible k-points): 10 s on 4 vCPUs (AMD EPYC).", "BoltzTraP2, band interpolation and search for valleys (3 atoms, 4 bands, 61 irreducible k-points): 4 s on 4 vCPUs (AMD EPYC).", "Together these used 13 vCPU-minutes."]}}